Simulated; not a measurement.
{"formula": "MgPdAg", "space_group": "P6_3/mmc", "property": "electric field gradients and quadrupole couplings", "method": {"name": "r²SCAN", "program": "our DFT code", "known_error": "In our tests on 74 crystals, 83 quadrupole couplings of various elements lay typically 10% from the measured ones, and within 25% four times in five, though small ones can be far off."}, "notes": ["The gradients are for atoms at rest. Vzz is the tensor's principal value of largest size. A coupling is the size of eQVzz/h, for the isotope's tabulated quadrupole moment Q (Stone, IAEA, INDC(NDS)-0833, 2021).", "The gradient at Pd is what is left of large parts that cancel. In our repeats of gradients over 0.3 × 10²¹ V/m² that passed our other checks, our DFT code's and VASP's sizes differed by over a quarter at 3 of 36 sites of Pd and 12 of 55 of Pt."], "caution": "Some of these results are doubtful; see the notes after them.", "values": {"sites": {"Mg": {"Vzz_1e21_V_per_m2": 0.45, "asymmetry": 0.0, "Vzz_axis": "along c (towards a neighbouring Pd)", "isotope": "25Mg", "quadrupole_coupling_size_MHz": 2.17, "highest_NQR_line_MHz": 0.652}, "Pd": {"Vzz_1e21_V_per_m2": 2.27, "asymmetry": 0.0, "isotope": "105Pd", "quadrupole_coupling_size_MHz": 36.1, "highest_NQR_line_MHz": 10.8}, "Ag": {"Vzz_1e21_V_per_m2": -1.55, "asymmetry": 0.0}}}, "structure": {"cell": {"a": 4.548, "c": 5.507}, "sites": [["Mg", "2c", "1/3", "2/3", 0.25], ["Pd", "2d", "1/3", "2/3", 0.75], ["Ag", "2a", 0, 0, 0]], "relaxed_in": "r²SCAN", "starting_structure": "a calculated one from the Alexandria database"}, "ground_state": {"method": "r²SCAN", "program": "our DFT code", "energy_above_hull_meV_per_atom": 81, "magnetic_order": "none"}, "notes_on_the_results": {"notes": ["At Pd and Ag, a coarser mesh of k-points may change the gradient by up to a quarter, or by 0.04 × 10²¹ V/m² where it is small."]}, "run_times": {"this_property": ["Our DFT code, r²SCAN single point with electric field gradients, 2 runs (6 atoms): 37 s (2,352 k-points) and 1.8 min (4,860 k-points) on 4 vCPUs (Intel Xeon)."]}}